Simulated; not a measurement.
{"formula": "Cs2Cu3SnF12", "space_group": "R-3m", "property": "lattice thermal conductivity", "of": {"temperature_K": 300}, "method": {"name": "harmonic phonons by finite displacements in r²SCAN", "program": "Our DFT code for the forces and phonopy 4.13 for the interpolation, with our own scripts for the force constants and sums", "known_error": "In our tests of r²SCAN, 11 of 136 crystals with a measured structure had an imaginary mode, and in 7 crystals whose lowest mode was at 20i to 73i cm⁻¹, VASP's lay within 9 cm⁻¹ of it."}, "notes": ["Its magnetic state has less symmetry than its space group, as has any distortion that comes with it, which can split modes, and where it makes two kinds of one named point, the softer is listed.", "Wavevectors q are in the reciprocal axes of the conventional cell.", "The values leave out spin–orbit coupling.", "The remaining notes are on the crystal's structure and ground state.", "r²SCAN can choose the wrong magnetic order, or give one to a crystal that really has none."], "caution": "Some of these results are doubtful; see the notes after them.", "structure": {"cell": {"a": 7.103, "c": 20.447}, "sites": [["Cs", "6c", 0, 0, 0.3935], ["Cu", "9d", 0.5, 0, 0.5], ["Sn", "3a", 0, 0, 0], ["F", "18h", 0.13, 0.87, 0.1825], ["F", "18h", 0.1335, 0.8665, 0.9462]], "relaxed_in": "r²SCAN", "starting_structure": "a calculated one from the Materials Project"}, "values": {"conductivity_W_per_m_K": null}, "ground_state": {"method": "r²SCAN", "program": "our DFT code", "energy_above_hull_meV_per_atom": 0, "magnetic_order": "ferrimagnetic", "kind_of_order_is_decided_in_this_method": false}, "notes_on_the_results": {"notes": ["No conductivity was calculated, since the Boltzmann equation needs every phonon to be real.", "There are imaginary modes at 2 of the 6 wavevectors that were calculated. The lowest calculated mode is 27i cm⁻¹ at q = (0, 1/2, 1). It has 89% of its kinetic energy on F and 10% on Cu, and moves the atoms mostly perpendicular to c. F moves furthest. So the crystal would distort at 0 K, unless zero-point motion prevents it. Heat can make such a structure stable, which harmonic phonons can't show.", "The remaining notes are on the crystal's structure and ground state.", "The magnetic order is undecided, since the lowest states are too close to rank with confidence.", "The gap depends on the order: in r²SCAN and on the same k-points, another state, with opposed spins and no net moment, has a gap that is 0.19 eV wider.", "A non-collinear magnetic order, of which none was calculated, is likely to be lower.", "In its magnetic order, a distortion shifts atoms by up to 0.02 Å, which is averaged out in the structure that is given.", "Without a U, the gap in r²SCAN of a compound with moments on an open d shell can be several times too narrow."]}, "run_times": {"this_property": ["Our DFT code, r²SCAN single point, 147 runs (spin-polarised): from 19 s (18 atoms, 128 k-points) to 2.2 min (36 atoms, 64 k-points) on 16 vCPUs, summing to 2.8 h.", "Our DFT code, PBEsol+U single point, 4 runs (18 atoms, spin-polarised): from 14 s to 15 s (both of those: 36 k-points) on 4 vCPUs (AMD EPYC), summing to 57 s.", "Our DFT code, PBEsol+U single point (18 atoms, 135 k-points, spin-polarised): 18 s on 16 vCPUs (AMD EPYC).", "Our DFT code, PBEsol+U search for the lowest filling of the orbitals, 2 runs (18 atoms, 2×2×2 k-mesh, spin-polarised, light settings): 14 to 16 s each on 4 vCPUs (AMD EPYC).", "Our DFT code, PBEsol+U relaxation (18 atoms, 36 k-points, spin-polarised, 5 steps): 10 s on 16 vCPUs (AMD EPYC).", "Our DFT code, PBEsol+U single point with band energies, 2 runs (18 atoms, 135 k-points, spin-polarised): 20 s (bands at 21 k-points) and 29 s (bands at 77 k-points) on 16 vCPUs (AMD EPYC).", "Our DFT code, PBEsol+U DFPT permittivity and Born charges with their ground state (18 atoms, 36 k-points, further k-points of its own for the field's response, spin-polarised): 41 s on 16 vCPUs (AMD EPYC).", "phonopy, phonon spectrum and thermal properties from given force constants (18 atoms): 5 s on 4 vCPUs (AMD EPYC).", "phonopy, phonon density of states from given force constants (18 atoms): 3 s on 4 vCPUs (AMD EPYC).", "Together these used 45 vCPU-hours."]}}